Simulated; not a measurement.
{"material": "amorphous Hf₀.₈Mg₀.₂O₁.₁N₀.₄₇ on 4H-SiC", "family": "amorphous insulators on GaN and silicon carbide", "design": {"channel": "4H-SiC", "host": "Hf", "guest": "Mg", "share": 0.2, "nitrogen": 0.3}, "what": "one periodic stack of partly crystallised Hf₀.₈Mg₀.₂O₁.₁N₀.₄₇ and 4H-SiC(0001), with two interfaces", "formula": "Hf32Mg8C120H24N22O51Si120", "method": "Quenched from the melt with the learned potential PET-MAD, and partly relaxed in r²SCAN with the channel's inner planes held. The barriers use this stack's line-up, HSE06 edges for the channel, and dielectric-dependent PBE0 edges for the vibrating glass. The channel is two mirrored halves, whose backs are capped with hydrogen and face each other across a gap.", "check_against_measurements": {"summary": "Barriers for holes were compared with 18 photoemission values from three groups, mostly of simple oxides on GaN. A change of insulator within one group's values was 0.63 eV off, against 1.03 eV for predicting no change, but among the metal oxides alone it was hardly better than predicting no change. Barriers for electrons failed the same check (1.6 eV off, no better than no change), and oxynitrides, the interface's own dipole and the other properties are unchecked.", "properties": {"barrier for holes": {"bar": "missed, with an error in a change of 0.63 eV, where 0.5 was allowed and predicting no change gives 1.03", "least_change_taken_as_resolved": "0.65 eV"}}, "failed": {"barrier for electrons": "an error in a change of 1.63 eV, against a bar of 0.50 and 1.60 for predicting no change"}}, "known_limit": "Against 12 measured cases on GaN and SiC, ten of this method's conduction edges were within about 0.8 eV, as often high as low. MgO's was about 3 eV too low, and that of an oxide of Al and Ti 1.5 eV too high. So a change in the barrier for electrons between insulators was no better than predicting none.", "caveats": ["By our own rule, a cell is partly crystallised if its cations' strongest Bragg peak is over half a perfect crystal's. Glassy ones have 0.15 to 0.4 of it, and some lie between.", "The hybrid's gaps of these glasses can miss those of real films by about 2 eV either way. Silica's is 9.9 eV against a measured 8.9 (Afanas'ev and Stesmans, 2000), and MgO's barriers on GaN are 2.3 eV for holes and 0.1 for electrons, against a measured 1.2 and 2.8 (Supardan and colleagues, 2019)."], "against_photoemission": "This very pair wasn't compared. In the check's HfO₂ on 4H-SiC, the insulator's conduction edge over the channel's valence edge is 0.23 eV above one group's measured value, and the barrier for holes is 0.57 eV above one group's measured value. Nitrogen moves the valence edge, and this design may miss by another amount.", "quench_ps": 13.8, "partly_crystallised": true, "strongest_bragg_peak_of_the_cations": 0.522, "barriers_ev": {"electrons": 0.725, "holes": 0.621}, "r2scan_gap_at_one_k_point_ev": 1.702, "largest_force_left_ev_angstrom": 0.105, "structure_from_learned_potential": {"lattice_angstrom": [[9.228, 5.328, 0.0], [-9.228, 5.328, 0.0], [0.0, 0.0, 43.699]], "sites_fractional": [["Si", 0.0067, 0.5077, 0.6292], ["Si", 0.1699, 0.8384, 0.6278], ["Si", 0.0026, 0.0041, 0.6279], ["Si", 0.1713, 0.3371, 0.6191], ["Si", 0.335, 0.6754, 0.6265], ["Si", 0.3408, 0.17, 0.6274], ["Si", 0.5072, 0.5049, 0.6274], ["Si", 0.6665, 0.8347, 0.628], ["Si", 0.5074, 0.0077, 0.6276], ["Si", 0.6714, 0.34, 0.6273], ["Si", 0.8371, 0.6724, 0.6274], ["Si", 0.8358, 0.1675, 0.628], ["C", 0.1679, 0.6711, 0.6127], ["C", 0.3373, 0.0023, 0.6129], ["C", 0.172, 0.17, 0.6127], ["C", 0.3382, 0.5061, 0.6136], ["C", 0.503, 0.8385, 0.6127], ["C", 0.5041, 0.3374, 0.6128], ["C", 0.6706, 0.6709, 0.6126], ["C", 0.8346, 0.0023, 0.6134], ["C", 0.6731, 0.1733, 0.6131], ["C", 0.8391, 0.5052, 0.6137], ["C", 0.0036, 0.8379, 0.6131], ["C", 0.0026, 0.337, 0.614], ["Si", 0.1664, 0.668, 0.5696], ["Si", 0.334, 0.9999, 0.5697], ["Si", 0.1674, 0.1663, 0.5688], ["Si", 0.3349, 0.5016, 0.5689], ["Si", 0.5005, 0.8347, 0.5696], ["Si", 0.5011, 0.3339, 0.5696], ["Si", 0.6678, 0.6676, 0.5696], ["Si", 0.8327, 0.9997, 0.5699], ["Si", 0.6674, 0.1674, 0.5697], ["Si", 0.8345, 0.5013, 0.57], ["Si", 0.0003, 0.8337, 0.5698], ["Si", 0.9994, 0.3338, 0.5691], ["C", 0.1667, 0.5, 0.5552], ["C", 0.3333, 0.8333, 0.5552], ["C", 0.1667, 1.0, 0.5552], ["C", 0.3333, 0.3333, 0.5552], ["C", 0.5, 0.6667, 0.5552], ["C", 0.5, 0.1667, 0.5552], ["C", 0.6667, 0.5, 0.5552], ["C", 0.8333, 0.8333, 0.5552], ["C", 0.6667, 1.0, 0.5552], ["C", 0.8333, 0.3333, 0.5552], ["C", 0.0, 0.6667, 0.5552], ["C", 0.0, 0.1667, 0.5552], ["Si", 0.1667, 0.5, 0.5119], ["Si", 0.3333, 0.8333, 0.5119], ["Si", 0.1667, 1.0, 0.5119], ["Si", 0.3333, 0.3333, 0.5119], ["Si", 0.5, 0.6667, 0.5119], ["Si", 0.5, 0.1667, 0.5119], ["Si", 0.6667, 0.5, 0.5119], ["Si", 0.8333, 0.8333, 0.5119], ["Si", 0.6667, 1.0, 0.5119], ["Si", 0.8333, 0.3333, 0.5119], ["Si", 0.0, 0.6667, 0.5119], ["Si", 0.0, 0.1667, 0.5119], ["C", 0.1667, 0.6667, 0.4974], ["C", 0.3333, 0.0, 0.4974], ["C", 0.1667, 0.1667, 0.4974], ["C", 0.3333, 0.5, 0.4974], ["C", 0.5, 0.8333, 0.4974], ["C", 0.5, 0.3333, 0.4974], ["C", 0.6667, 0.6667, 0.4974], ["C", 0.8333, 0.0, 0.4974], ["C", 0.6667, 0.1667, 0.4974], ["C", 0.8333, 0.5, 0.4974], ["C", 0.0, 0.8333, 0.4974], ["C", 0.0, 0.3333, 0.4974], ["Si", 0.1667, 0.6667, 0.4542], ["Si", 0.3333, 0.0, 0.4542], ["Si", 0.1667, 0.1667, 0.4542], ["Si", 0.3333, 0.5, 0.4542], ["Si", 0.5, 0.8333, 0.4542], ["Si", 0.5, 0.3333, 0.4542], ["Si", 0.6667, 0.6667, 0.4542], ["Si", 0.8333, 0.0, 0.4542], ["Si", 0.6667, 0.1667, 0.4542], ["Si", 0.8333, 0.5, 0.4542], ["Si", 0.0, 0.8333, 0.4542], ["Si", 0.0, 0.3333, 0.4542], ["C", 1.0, 0.5, 0.44], ["C", 0.1667, 0.8333, 0.44], ["C", 0.0, 0.0, 0.44], ["C", 0.1667, 0.3333, 0.44], ["C", 0.3333, 0.6667, 0.44], ["C", 0.3333, 0.1667, 0.44], ["C", 0.5, 0.5, 0.44], ["C", 0.6667, 0.8333, 0.44], ["C", 0.5, 1.0, 0.44], ["C", 0.6667, 0.3333, 0.44], ["C", 0.8333, 0.6667, 0.44], ["C", 0.8333, 0.1667, 0.44], ["Si", 1.0, 0.5, 0.3966], ["Si", 0.1667, 0.8333, 0.3966], ["Si", 0.0, 0.0, 0.3966], ["Si", 0.1667, 0.3333, 0.3966], ["Si", 0.3333, 0.6667, 0.3966], ["Si", 0.3333, 0.1667, 0.3966], ["Si", 0.5, 0.5, 0.3966], ["Si", 0.6667, 0.8333, 0.3966], ["Si", 0.5, 1.0, 0.3966], ["Si", 0.6667, 0.3333, 0.3966], ["Si", 0.8333, 0.6667, 0.3966], ["Si", 0.8333, 0.1667, 0.3966], ["C", 0.1667, 0.6667, 0.3822], ["C", 0.3333, 0.0, 0.3822], ["C", 0.1667, 0.1667, 0.3822], ["C", 0.3333, 0.5, 0.3822], ["C", 0.5, 0.8333, 0.3822], ["C", 0.5, 0.3333, 0.3822], ["C", 0.6667, 0.6667, 0.3822], ["C", 0.8333, 0.0, 0.3822], ["C", 0.6667, 0.1667, 0.3822], ["C", 0.8333, 0.5, 0.3822], ["C", 0.0, 0.8333, 0.3822], ["C", 0.0, 0.3333, 0.3822], ["H", 0.1667, 0.6667, 0.3577], ["H", 0.3333, 0.0, 0.3577], ["H", 0.1667, 0.1667, 0.3577], ["H", 0.3333, 0.5, 0.3577], ["H", 0.5, 0.8333, 0.3577], ["H", 0.5, 0.3333, 0.3577], ["H", 0.6667, 0.6667, 0.3577], ["H", 0.8333, 0.0, 0.3577], ["H", 0.6667, 0.1667, 0.3577], ["H", 0.8333, 0.5, 0.3577], ["H", 0.0, 0.8333, 0.3577], ["H", 0.0, 0.3333, 0.3577], ["Si", 0.9988, 0.5021, 0.0005], ["Si", 0.1629, 0.835, 0.0003], ["Si", 0.9964, 0.0004, 1.0], ["Si", 0.1628, 0.3334, 0.9993], ["Si", 0.3313, 0.6657, 0.9995], ["Si", 0.3301, 0.1685, 0.0011], ["Si", 0.4974, 0.4996, 0.999], ["Si", 0.661, 0.8337, 0.0003], ["Si", 0.495, 0.003, 0.9996], ["Si", 0.6639, 0.3354, 0.9988], ["Si", 0.8308, 0.6684, 0.0004], ["Si", 0.8266, 0.1661, 0.9999], ["C", 0.1655, 0.6679, 0.0142], ["C", 0.3288, 0.0013, 0.0148], ["C", 0.1624, 0.1672, 0.0144], ["C", 0.3313, 0.499, 0.0138], ["C", 0.4965, 0.8342, 0.0141], ["C", 0.4982, 0.335, 0.0139], ["C", 0.6633, 0.6669, 0.0135], ["C", 0.8291, 0.0001, 0.0138], ["C", 0.664, 0.1694, 0.014], ["C", 0.8318, 0.5021, 0.0137], ["C", 0.996, 0.8339, 0.0145], ["C", 0.996, 0.3333, 0.0136], ["Si", 0.1668, 0.667, 0.0576], ["Si", 0.3326, 0.0002, 0.0578], ["Si", 0.1659, 0.1667, 0.0577], ["Si", 0.3332, 0.4997, 0.0573], ["Si", 0.4994, 0.8335, 0.0575], ["Si", 0.4998, 0.3336, 0.0575], ["Si", 0.6659, 0.6666, 0.0575], ["Si", 0.8325, 0.0, 0.0576], ["Si", 0.6663, 0.1673, 0.0574], ["Si", 0.8331, 0.5003, 0.0575], ["Si", 0.9994, 0.8335, 0.0578], ["Si", 0.9993, 0.3333, 0.0575], ["C", 0.1667, 0.5, 0.0719], ["C", 0.3333, 0.8333, 0.0719], ["C", 0.1667, 1.0, 0.0719], ["C", 0.3333, 0.3333, 0.0719], ["C", 0.5, 0.6667, 0.0719], ["C", 0.5, 0.1667, 0.0719], ["C", 0.6667, 0.5, 0.0719], ["C", 0.8333, 0.8333, 0.0719], ["C", 0.6667, 1.0, 0.0719], ["C", 0.8333, 0.3333, 0.0719], ["C", 0.0, 0.6667, 0.0719], ["C", 0.0, 0.1667, 0.0719], ["Si", 0.1667, 0.5, 0.1152], ["Si", 0.3333, 0.8333, 0.1152], ["Si", 0.1667, 1.0, 0.1152], ["Si", 0.3333, 0.3333, 0.1152], ["Si", 0.5, 0.6667, 0.1152], ["Si", 0.5, 0.1667, 0.1152], ["Si", 0.6667, 0.5, 0.1152], ["Si", 0.8333, 0.8333, 0.1152], ["Si", 0.6667, 1.0, 0.1152], ["Si", 0.8333, 0.3333, 0.1152], ["Si", 0.0, 0.6667, 0.1152], ["Si", 0.0, 0.1667, 0.1152], ["C", 0.1667, 0.6667, 0.1297], ["C", 0.3333, 0.0, 0.1297], ["C", 0.1667, 0.1667, 0.1297], ["C", 0.3333, 0.5, 0.1297], ["C", 0.5, 0.8333, 0.1297], ["C", 0.5, 0.3333, 0.1297], ["C", 0.6667, 0.6667, 0.1297], ["C", 0.8333, 0.0, 0.1297], ["C", 0.6667, 0.1667, 0.1297], ["C", 0.8333, 0.5, 0.1297], ["C", 0.0, 0.8333, 0.1297], ["C", 0.0, 0.3333, 0.1297], ["Si", 0.1667, 0.6667, 0.1729], ["Si", 0.3333, 0.0, 0.1729], ["Si", 0.1667, 0.1667, 0.1729], ["Si", 0.3333, 0.5, 0.1729], ["Si", 0.5, 0.8333, 0.1729], ["Si", 0.5, 0.3333, 0.1729], ["Si", 0.6667, 0.6667, 0.1729], ["Si", 0.8333, 0.0, 0.1729], ["Si", 0.6667, 0.1667, 0.1729], ["Si", 0.8333, 0.5, 0.1729], ["Si", 0.0, 0.8333, 0.1729], ["Si", 0.0, 0.3333, 0.1729], ["C", 1.0, 0.5, 0.1871], ["C", 0.1667, 0.8333, 0.1871], ["C", 0.0, 0.0, 0.1871], ["C", 0.1667, 0.3333, 0.1871], ["C", 0.3333, 0.6667, 0.1871], ["C", 0.3333, 0.1667, 0.1871], ["C", 0.5, 0.5, 0.1871], ["C", 0.6667, 0.8333, 0.1871], ["C", 0.5, 1.0, 0.1871], ["C", 0.6667, 0.3333, 0.1871], ["C", 0.8333, 0.6667, 0.1871], ["C", 0.8333, 0.1667, 0.1871], ["Si", 1.0, 0.5, 0.2305], ["Si", 0.1667, 0.8333, 0.2305], ["Si", 0.0, 0.0, 0.2305], ["Si", 0.1667, 0.3333, 0.2305], ["Si", 0.3333, 0.6667, 0.2305], ["Si", 0.3333, 0.1667, 0.2305], ["Si", 0.5, 0.5, 0.2305], ["Si", 0.6667, 0.8333, 0.2305], ["Si", 0.5, 1.0, 0.2305], ["Si", 0.6667, 0.3333, 0.2305], ["Si", 0.8333, 0.6667, 0.2305], ["Si", 0.8333, 0.1667, 0.2305], ["C", 0.1667, 0.6667, 0.2449], ["C", 0.3333, 0.0, 0.2449], ["C", 0.1667, 0.1667, 0.2449], ["C", 0.3333, 0.5, 0.2449], ["C", 0.5, 0.8333, 0.2449], ["C", 0.5, 0.3333, 0.2449], ["C", 0.6667, 0.6667, 0.2449], ["C", 0.8333, 0.0, 0.2449], ["C", 0.6667, 0.1667, 0.2449], ["C", 0.8333, 0.5, 0.2449], ["C", 0.0, 0.8333, 0.2449], ["C", 0.0, 0.3333, 0.2449], ["H", 0.1667, 0.6667, 0.2694], ["H", 0.3333, 0.0, 0.2694], ["H", 0.1667, 0.1667, 0.2694], ["H", 0.3333, 0.5, 0.2694], ["H", 0.5, 0.8333, 0.2694], ["H", 0.5, 0.3333, 0.2694], ["H", 0.6667, 0.6667, 0.2694], ["H", 0.8333, 0.0, 0.2694], ["H", 0.6667, 0.1667, 0.2694], ["H", 0.8333, 0.5, 0.2694], ["H", 0.0, 0.8333, 0.2694], ["H", 0.0, 0.3333, 0.2694], ["N", 0.4278, 0.9923, 0.8423], ["O", 0.7766, 0.9678, 0.7866], ["Hf", 0.2616, 0.8688, 0.8093], ["Hf", 0.6605, 0.52, 0.6964], ["N", 0.1201, 0.8324, 0.8479], ["Hf", 0.2796, 0.3186, 0.808], ["O", 0.5004, 0.4993, 0.9603], ["N", 0.9902, 0.9969, 0.96], ["N", 0.9315, 0.4771, 0.8438], ["O", 0.7753, 0.6528, 0.8375], ["N", 0.2579, 0.4848, 0.7832], ["Hf", 0.454, 0.6775, 0.8102], ["O", 0.3536, 0.8364, 0.7124], ["O", 0.8416, 0.1747, 0.6659], ["O", 0.6193, 0.896, 0.7297], ["O", 0.0058, 0.511, 0.9619], ["N", 0.0097, 0.0143, 0.666], ["N", 0.9355, 0.8223, 0.7777], ["N", 0.4902, 0.0082, 0.9615], ["Hf", 0.3196, 0.8382, 0.8756], ["O", 0.1882, 0.0102, 0.718], ["N", 0.4652, 0.3351, 0.9015], ["N", 0.1554, 0.6683, 0.9067], ["O", 0.2858, 0.1945, 0.8475], ["O", 0.2882, 0.6802, 0.8382], ["Hf", 0.7136, 0.226, 0.6974], ["O", 0.9859, 0.8319, 0.9067], ["Hf", 0.3661, 0.4399, 0.7395], ["Hf", 0.4759, 0.1804, 0.8723], ["Hf", 0.8406, 0.3386, 0.8825], ["O", 0.6176, 0.1626, 0.7844], ["O", 0.0956, 0.6656, 0.7912], ["O", 0.8367, 0.6754, 0.6656], ["Hf", 0.1148, 0.5052, 0.8191], ["Mg", 0.609, 0.4963, 0.8129], ["O", 0.432, 0.8426, 0.7881], ["O", 0.6597, 0.6605, 0.9122], ["O", 0.7448, 0.4064, 0.722], ["Hf", 0.8167, 0.84, 0.815], ["Hf", 0.6341, 0.044, 0.9302], ["O", 0.1346, 0.346, 0.8398], ["N", 0.1534, 0.3303, 0.9597], ["Mg", 0.3326, 0.3372, 0.9369], ["Hf", 0.4912, 0.6827, 0.929], ["O", 0.5185, 0.5134, 0.6642], ["Hf", 0.1898, 0.0126, 0.9356], ["Hf", 0.9868, 0.8495, 0.6956], ["O", 0.4368, 0.4992, 0.8341], ["N", 0.4877, 0.8487, 0.906], ["Hf", 0.6407, 0.4551, 0.9262], ["Mg", 0.7428, 0.9782, 0.8672], ["Hf", 0.9985, 0.6618, 0.933], ["Mg", 0.341, 0.3889, 0.8725], ["Mg", 0.9506, 0.1633, 0.82], ["Mg", 0.3287, 0.8331, 0.9415], ["Hf", 0.7388, 0.8162, 0.7489], ["Hf", 0.0477, 0.3477, 0.7534], ["Hf", 0.8268, 0.8361, 0.9328], ["O", 0.0385, 0.5127, 0.7374], ["Hf", 0.1638, 0.5041, 0.9316], ["N", 0.8338, 0.517, 0.9016], ["Hf", 0.097, 0.0223, 0.7589], ["O", 0.8057, 0.9967, 0.9109], ["O", 0.6578, 0.827, 0.9613], ["O", 0.5632, 0.6323, 0.7219], ["O", 0.3472, 0.1618, 0.664], ["N", 0.9335, 0.9929, 0.8475], ["O", 0.8298, 0.6721, 0.9613], ["O", 0.9448, 0.3269, 0.7938], ["N", 0.6455, 0.1891, 0.8987], ["O", 0.0906, 0.1691, 0.7877], ["O", 0.6203, 0.6751, 0.7872], ["Hf", 0.1625, 0.6399, 0.7007], ["O", 0.3227, 0.1759, 0.963], ["O", 0.5226, 0.0282, 0.665], ["O", 0.0227, 0.5142, 0.6665], ["O", 0.776, 0.1631, 0.8421], ["O", 0.7532, 0.4639, 0.7821], ["O", 0.8717, 0.222, 0.7242], ["O", 0.8196, 0.1555, 0.9613], ["O", 0.0638, 0.7383, 0.7213], ["O", 0.6159, 0.3314, 0.8403], ["O", 0.6166, 0.835, 0.836], ["O", 0.4836, 0.362, 0.7185], ["Mg", 0.4953, 0.9574, 0.7496], ["O", 0.9919, 0.3271, 0.9071], ["Hf", 0.9837, 0.1398, 0.6988], ["Hf", 0.4915, 0.7513, 0.6978], ["N", 0.1541, 0.8346, 0.9609], ["O", 0.1692, 0.8399, 0.6662], ["O", 0.1362, 0.1443, 0.9071], ["O", 0.2562, 0.0037, 0.7803], ["N", 0.3304, 0.6565, 0.9601], ["Hf", 0.5729, 0.2955, 0.754], ["Hf", 0.9926, 0.1688, 0.9346], ["Hf", 0.9292, 0.6524, 0.8615], ["O", 0.6466, 0.8246, 0.6649], ["O", 0.3293, 0.6817, 0.6635], ["O", 0.6655, 0.3502, 0.9618], ["N", 0.5297, 0.1288, 0.7231], ["N", 0.1589, 0.2728, 0.7267], ["N", 0.9225, 0.9653, 0.7253], ["Hf", 0.7602, 0.3181, 0.8131], ["O", 0.6783, 0.3523, 0.6653], ["Mg", 0.5984, 0.0002, 0.814], ["O", 0.3021, 0.5719, 0.7165], ["Hf", 0.941, 0.6374, 0.7589], ["Hf", 0.1189, 0.0135, 0.8663], ["Hf", 0.3543, 0.0229, 0.6942], ["N", 0.4367, 0.3503, 0.7777], ["N", 0.2969, 0.9995, 0.8983], ["O", 0.3276, 0.5011, 0.9079], ["O", 0.8098, 0.6813, 0.7255]]}, "structure_after_r2scan": {"lattice_angstrom": [[9.228, 5.328, 0.0], [-9.228, 5.328, 0.0], [0.0, 0.0, 43.699]], "sites_fractional": [["Si", 0.0056, 0.5041, 0.6291], ["Si", 0.1684, 0.8346, 0.6277], ["Si", 0.0008, 0.9998, 0.6283], ["Si", 0.1701, 0.3341, 0.6194], ["Si", 0.3335, 0.6716, 0.6265], ["Si", 0.3393, 0.1665, 0.628], ["Si", 0.5057, 0.5016, 0.6277], ["Si", 0.6651, 0.8317, 0.6281], ["Si", 0.5063, 0.0045, 0.6275], ["Si", 0.67, 0.3363, 0.6274], ["Si", 0.8353, 0.6685, 0.6274], ["Si", 0.8346, 0.1642, 0.6278], ["C", 0.1669, 0.668, 0.6126], ["C", 0.3361, 0.9996, 0.6129], ["C", 0.1706, 0.167, 0.6131], ["C", 0.3372, 0.5031, 0.6134], ["C", 0.5016, 0.8355, 0.6127], ["C", 0.5027, 0.3343, 0.613], ["C", 0.6692, 0.6679, 0.6127], ["C", 0.8335, 0.9991, 0.6133], ["C", 0.6719, 0.1705, 0.613], ["C", 0.8376, 0.5018, 0.6137], ["C", 0.0021, 0.8342, 0.6131], ["C", 0.0015, 0.3341, 0.6136], ["Si", 0.1663, 0.6676, 0.5697], ["Si", 0.334, 0.9995, 0.5699], ["Si", 0.1674, 0.1661, 0.569], ["Si", 0.3347, 0.501, 0.5689], ["Si", 0.5002, 0.8344, 0.5698], ["Si", 0.501, 0.3335, 0.5699], ["Si", 0.6676, 0.6671, 0.5698], ["Si", 0.8325, 0.999, 0.5701], ["Si", 0.6672, 0.167, 0.5698], ["Si", 0.8344, 0.5008, 0.5702], ["Si", 0.9999, 0.8331, 0.57], ["Si", 0.9994, 0.3334, 0.5691], ["C", 0.1667, 0.5, 0.5552], ["C", 0.3333, 0.8333, 0.5552], ["C", 0.1667, 1.0, 0.5552], ["C", 0.3333, 0.3333, 0.5552], ["C", 0.5, 0.6667, 0.5552], ["C", 0.5, 0.1667, 0.5552], ["C", 0.6667, 0.5, 0.5552], ["C", 0.8333, 0.8333, 0.5552], ["C", 0.6667, 1.0, 0.5552], ["C", 0.8333, 0.3333, 0.5552], ["C", 0.0, 0.6667, 0.5552], ["C", 0.0, 0.1667, 0.5552], ["Si", 0.1667, 0.5, 0.5119], ["Si", 0.3333, 0.8333, 0.5119], ["Si", 0.1667, 1.0, 0.5119], ["Si", 0.3333, 0.3333, 0.5119], ["Si", 0.5, 0.6667, 0.5119], ["Si", 0.5, 0.1667, 0.5119], ["Si", 0.6667, 0.5, 0.5119], ["Si", 0.8333, 0.8333, 0.5119], ["Si", 0.6667, 1.0, 0.5119], ["Si", 0.8333, 0.3333, 0.5119], ["Si", 0.0, 0.6667, 0.5119], ["Si", 0.0, 0.1667, 0.5119], ["C", 0.1667, 0.6667, 0.4974], ["C", 0.3333, 0.0, 0.4974], ["C", 0.1667, 0.1667, 0.4974], ["C", 0.3333, 0.5, 0.4974], ["C", 0.5, 0.8333, 0.4974], ["C", 0.5, 0.3333, 0.4974], ["C", 0.6667, 0.6667, 0.4974], ["C", 0.8333, 0.0, 0.4974], ["C", 0.6667, 0.1667, 0.4974], ["C", 0.8333, 0.5, 0.4974], ["C", 0.0, 0.8333, 0.4974], ["C", 0.0, 0.3333, 0.4974], ["Si", 0.1667, 0.6667, 0.4542], ["Si", 0.3333, 0.0, 0.4542], ["Si", 0.1667, 0.1667, 0.4542], ["Si", 0.3333, 0.5, 0.4542], ["Si", 0.5, 0.8333, 0.4542], ["Si", 0.5, 0.3333, 0.4542], ["Si", 0.6667, 0.6667, 0.4542], ["Si", 0.8333, 0.0, 0.4542], ["Si", 0.6667, 0.1667, 0.4542], ["Si", 0.8333, 0.5, 0.4542], ["Si", 0.0, 0.8333, 0.4542], ["Si", 0.0, 0.3333, 0.4542], ["C", 1.0, 0.5, 0.44], ["C", 0.1667, 0.8333, 0.44], ["C", 0.0, 0.0, 0.44], ["C", 0.1667, 0.3333, 0.44], ["C", 0.3333, 0.6667, 0.44], ["C", 0.3333, 0.1667, 0.44], ["C", 0.5, 0.5, 0.44], ["C", 0.6667, 0.8333, 0.44], ["C", 0.5, 1.0, 0.44], ["C", 0.6667, 0.3333, 0.44], ["C", 0.8333, 0.6667, 0.44], ["C", 0.8333, 0.1667, 0.44], ["Si", 1.0, 0.5, 0.3966], ["Si", 0.1667, 0.8333, 0.3966], ["Si", 0.0, 0.0, 0.3966], ["Si", 0.1667, 0.3333, 0.3966], ["Si", 0.3333, 0.6667, 0.3966], ["Si", 0.3333, 0.1667, 0.3966], ["Si", 0.5, 0.5, 0.3966], ["Si", 0.6667, 0.8333, 0.3966], ["Si", 0.5, 1.0, 0.3966], ["Si", 0.6667, 0.3333, 0.3966], ["Si", 0.8333, 0.6667, 0.3966], ["Si", 0.8333, 0.1667, 0.3966], ["C", 0.1667, 0.6667, 0.3822], ["C", 0.3333, 0.0, 0.3822], ["C", 0.1667, 0.1667, 0.3822], ["C", 0.3333, 0.5, 0.3822], ["C", 0.5, 0.8333, 0.3822], ["C", 0.5, 0.3333, 0.3822], ["C", 0.6667, 0.6667, 0.3822], ["C", 0.8333, 0.0, 0.3822], ["C", 0.6667, 0.1667, 0.3822], ["C", 0.8333, 0.5, 0.3822], ["C", 0.0, 0.8333, 0.3822], ["C", 0.0, 0.3333, 0.3822], ["H", 0.1667, 0.6667, 0.3577], ["H", 0.3333, 0.0, 0.3577], ["H", 0.1667, 0.1667, 0.3577], ["H", 0.3333, 0.5, 0.3577], ["H", 0.5, 0.8333, 0.3577], ["H", 0.5, 0.3333, 0.3577], ["H", 0.6667, 0.6667, 0.3577], ["H", 0.8333, 0.0, 0.3577], ["H", 0.6667, 0.1667, 0.3577], ["H", 0.8333, 0.5, 0.3577], ["H", 0.0, 0.8333, 0.3577], ["H", 0.0, 0.3333, 0.3577], ["Si", 0.9986, 0.4992, 0.0005], ["Si", 0.1626, 0.8317, 0.0001], ["Si", 0.9964, 0.9971, 1.0], ["Si", 0.1625, 0.33, 0.9995], ["Si", 0.3316, 0.6622, 0.9994], ["Si", 0.3303, 0.1657, 0.0012], ["Si", 0.4974, 0.4963, 0.9991], ["Si", 0.6611, 0.8304, 0.0003], ["Si", 0.4952, 0.9995, 0.9995], ["Si", 0.6637, 0.3325, 0.9989], ["Si", 0.831, 0.6653, 0.0005], ["Si", 0.8265, 0.1631, 0.9999], ["C", 0.1657, 0.6651, 0.0142], ["C", 0.3291, 0.9987, 0.0148], ["C", 0.1627, 0.1644, 0.0146], ["C", 0.3314, 0.496, 0.0139], ["C", 0.4967, 0.8312, 0.0142], ["C", 0.4983, 0.3322, 0.0142], ["C", 0.6635, 0.6641, 0.0136], ["C", 0.829, 0.9974, 0.014], ["C", 0.6639, 0.1667, 0.014], ["C", 0.8317, 0.4991, 0.0138], ["C", 0.9961, 0.831, 0.0147], ["C", 0.9956, 0.3306, 0.0137], ["Si", 0.1669, 0.6667, 0.0574], ["Si", 0.3325, 0.9997, 0.0576], ["Si", 0.1658, 0.1663, 0.0576], ["Si", 0.3331, 0.4991, 0.0572], ["Si", 0.4993, 0.8329, 0.0573], ["Si", 0.4997, 0.3332, 0.0574], ["Si", 0.6658, 0.6661, 0.0574], ["Si", 0.8324, 0.9995, 0.0574], ["Si", 0.6662, 0.1669, 0.0572], ["Si", 0.8332, 0.4998, 0.0574], ["Si", 0.9995, 0.8331, 0.0577], ["Si", 0.9991, 0.3329, 0.0573], ["C", 0.1667, 0.5, 0.0719], ["C", 0.3333, 0.8333, 0.0719], ["C", 0.1667, 1.0, 0.0719], ["C", 0.3333, 0.3333, 0.0719], ["C", 0.5, 0.6667, 0.0719], ["C", 0.5, 0.1667, 0.0719], ["C", 0.6667, 0.5, 0.0719], ["C", 0.8333, 0.8333, 0.0719], ["C", 0.6667, 1.0, 0.0719], ["C", 0.8333, 0.3333, 0.0719], ["C", 0.0, 0.6667, 0.0719], ["C", 0.0, 0.1667, 0.0719], ["Si", 0.1667, 0.5, 0.1152], ["Si", 0.3333, 0.8333, 0.1152], ["Si", 0.1667, 1.0, 0.1152], ["Si", 0.3333, 0.3333, 0.1152], ["Si", 0.5, 0.6667, 0.1152], ["Si", 0.5, 0.1667, 0.1152], ["Si", 0.6667, 0.5, 0.1152], ["Si", 0.8333, 0.8333, 0.1152], ["Si", 0.6667, 1.0, 0.1152], ["Si", 0.8333, 0.3333, 0.1152], ["Si", 0.0, 0.6667, 0.1152], ["Si", 0.0, 0.1667, 0.1152], ["C", 0.1667, 0.6667, 0.1297], ["C", 0.3333, 0.0, 0.1297], ["C", 0.1667, 0.1667, 0.1297], ["C", 0.3333, 0.5, 0.1297], ["C", 0.5, 0.8333, 0.1297], ["C", 0.5, 0.3333, 0.1297], ["C", 0.6667, 0.6667, 0.1297], ["C", 0.8333, 0.0, 0.1297], ["C", 0.6667, 0.1667, 0.1297], ["C", 0.8333, 0.5, 0.1297], ["C", 0.0, 0.8333, 0.1297], ["C", 0.0, 0.3333, 0.1297], ["Si", 0.1667, 0.6667, 0.1729], ["Si", 0.3333, 0.0, 0.1729], ["Si", 0.1667, 0.1667, 0.1729], ["Si", 0.3333, 0.5, 0.1729], ["Si", 0.5, 0.8333, 0.1729], ["Si", 0.5, 0.3333, 0.1729], ["Si", 0.6667, 0.6667, 0.1729], ["Si", 0.8333, 0.0, 0.1729], ["Si", 0.6667, 0.1667, 0.1729], ["Si", 0.8333, 0.5, 0.1729], ["Si", 0.0, 0.8333, 0.1729], ["Si", 0.0, 0.3333, 0.1729], ["C", 1.0, 0.5, 0.1871], ["C", 0.1667, 0.8333, 0.1871], ["C", 0.0, 0.0, 0.1871], ["C", 0.1667, 0.3333, 0.1871], ["C", 0.3333, 0.6667, 0.1871], ["C", 0.3333, 0.1667, 0.1871], ["C", 0.5, 0.5, 0.1871], ["C", 0.6667, 0.8333, 0.1871], ["C", 0.5, 1.0, 0.1871], ["C", 0.6667, 0.3333, 0.1871], ["C", 0.8333, 0.6667, 0.1871], ["C", 0.8333, 0.1667, 0.1871], ["Si", 1.0, 0.5, 0.2305], ["Si", 0.1667, 0.8333, 0.2305], ["Si", 0.0, 0.0, 0.2305], ["Si", 0.1667, 0.3333, 0.2305], ["Si", 0.3333, 0.6667, 0.2305], ["Si", 0.3333, 0.1667, 0.2305], ["Si", 0.5, 0.5, 0.2305], ["Si", 0.6667, 0.8333, 0.2305], ["Si", 0.5, 1.0, 0.2305], ["Si", 0.6667, 0.3333, 0.2305], ["Si", 0.8333, 0.6667, 0.2305], ["Si", 0.8333, 0.1667, 0.2305], ["C", 0.1667, 0.6667, 0.2449], ["C", 0.3333, 0.0, 0.2449], ["C", 0.1667, 0.1667, 0.2449], ["C", 0.3333, 0.5, 0.2449], ["C", 0.5, 0.8333, 0.2449], ["C", 0.5, 0.3333, 0.2449], ["C", 0.6667, 0.6667, 0.2449], ["C", 0.8333, 0.0, 0.2449], ["C", 0.6667, 0.1667, 0.2449], ["C", 0.8333, 0.5, 0.2449], ["C", 0.0, 0.8333, 0.2449], ["C", 0.0, 0.3333, 0.2449], ["H", 0.1667, 0.6667, 0.2694], ["H", 0.3333, 0.0, 0.2694], ["H", 0.1667, 0.1667, 0.2694], ["H", 0.3333, 0.5, 0.2694], ["H", 0.5, 0.8333, 0.2694], ["H", 0.5, 0.3333, 0.2694], ["H", 0.6667, 0.6667, 0.2694], ["H", 0.8333, 0.0, 0.2694], ["H", 0.6667, 0.1667, 0.2694], ["H", 0.8333, 0.5, 0.2694], ["H", 0.0, 0.8333, 0.2694], ["H", 0.0, 0.3333, 0.2694], ["N", 0.4269, 0.9809, 0.8422], ["O", 0.7707, 0.9519, 0.7864], ["Hf", 0.2593, 0.8571, 0.809], ["Hf", 0.6574, 0.5073, 0.6964], ["N", 0.1192, 0.8201, 0.8479], ["Hf", 0.2783, 0.3044, 0.8083], ["O", 0.4999, 0.4934, 0.9605], ["N", 0.9907, 0.9918, 0.9602], ["N", 0.9287, 0.4656, 0.8438], ["O", 0.7717, 0.6397, 0.8369], ["N", 0.2532, 0.4692, 0.7831], ["Hf", 0.4528, 0.6643, 0.8104], ["O", 0.3509, 0.8231, 0.7119], ["O", 0.8409, 0.1692, 0.6656], ["O", 0.6167, 0.8823, 0.7292], ["O", 0.0063, 0.5078, 0.962], ["N", 0.0084, 0.0048, 0.6664], ["N", 0.9353, 0.811, 0.7773], ["N", 0.4899, 0.0006, 0.9614], ["Hf", 0.32, 0.827, 0.8752], ["O", 0.1852, 0.9937, 0.7185], ["N", 0.461, 0.326, 0.9014], ["N", 0.1557, 0.6604, 0.9073], ["O", 0.2807, 0.1794, 0.8478], ["O", 0.2874, 0.6673, 0.8383], ["Hf", 0.7112, 0.2149, 0.6973], ["O", 0.9879, 0.828, 0.907], ["Hf", 0.3633, 0.4261, 0.7397], ["Hf", 0.4735, 0.1703, 0.8726], ["Hf", 0.8388, 0.3292, 0.8827], ["O", 0.6157, 0.1494, 0.7844], ["O", 0.0931, 0.6531, 0.7915], ["O", 0.8331, 0.6674, 0.6655], ["Hf", 0.1129, 0.4933, 0.8196], ["Mg", 0.6063, 0.4827, 0.8128], ["O", 0.4293, 0.829, 0.7881], ["O", 0.6611, 0.6527, 0.9129], ["O", 0.7424, 0.3934, 0.722], ["Hf", 0.8158, 0.8277, 0.8146], ["Hf", 0.6346, 0.0385, 0.9303], ["O", 0.1343, 0.3359, 0.8412], ["N", 0.1521, 0.324, 0.96], ["Mg", 0.3321, 0.332, 0.9371], ["Hf", 0.4916, 0.6748, 0.9287], ["O", 0.5147, 0.5087, 0.6646], ["Hf", 0.1936, 0.009, 0.9356], ["Hf", 0.9842, 0.8362, 0.6957], ["O", 0.4338, 0.4851, 0.8341], ["N", 0.4913, 0.8424, 0.9059], ["Hf", 0.6394, 0.4451, 0.9254], ["Mg", 0.7367, 0.9604, 0.8678], ["Hf", 0.998, 0.6562, 0.9327], ["Mg", 0.3309, 0.3754, 0.8726], ["Mg", 0.9518, 0.1538, 0.8221], ["Mg", 0.3279, 0.8272, 0.9409], ["Hf", 0.7354, 0.8027, 0.7488], ["Hf", 0.0434, 0.3318, 0.7544], ["Hf", 0.8279, 0.8297, 0.9331], ["O", 0.0379, 0.4986, 0.738], ["Hf", 0.1636, 0.4983, 0.9318], ["N", 0.8345, 0.51, 0.9012], ["Hf", 0.0954, 0.0137, 0.7589], ["O", 0.8059, 0.9901, 0.9113], ["O", 0.6577, 0.8208, 0.9614], ["O", 0.5607, 0.6195, 0.7219], ["O", 0.3445, 0.1554, 0.6645], ["N", 0.9294, 0.9769, 0.8481], ["O", 0.8311, 0.6677, 0.9617], ["O", 0.9425, 0.3128, 0.7948], ["N", 0.6442, 0.1855, 0.8996], ["O", 0.0857, 0.1568, 0.7886], ["O", 0.617, 0.6602, 0.787], ["Hf", 0.1609, 0.6261, 0.7009], ["O", 0.323, 0.1714, 0.9633], ["O", 0.5216, 0.0234, 0.6649], ["O", 0.0209, 0.5059, 0.6662], ["O", 0.7741, 0.1515, 0.843], ["O", 0.7518, 0.4503, 0.782], ["O", 0.8676, 0.2088, 0.7244], ["O", 0.82, 0.1504, 0.9615], ["O", 0.0595, 0.7222, 0.7207], ["O", 0.6134, 0.3194, 0.8401], ["O", 0.6127, 0.8202, 0.8363], ["O", 0.4817, 0.35, 0.7187], ["Mg", 0.4952, 0.9447, 0.7495], ["O", 0.9901, 0.3207, 0.9076], ["Hf", 0.9791, 0.1265, 0.6992], ["Hf", 0.4889, 0.737, 0.6974], ["N", 0.1541, 0.8305, 0.9608], ["O", 0.167, 0.8331, 0.6659], ["O", 0.1362, 0.1378, 0.9072], ["O", 0.2535, 0.9947, 0.7809], ["N", 0.3318, 0.6516, 0.96], ["Hf", 0.5705, 0.2821, 0.7543], ["Hf", 0.9929, 0.163, 0.9346], ["Hf", 0.9258, 0.6409, 0.8609], ["O", 0.6457, 0.8207, 0.6649], ["O", 0.3265, 0.6727, 0.6634], ["O", 0.6649, 0.3453, 0.9619], ["N", 0.5269, 0.1163, 0.723], ["N", 0.1539, 0.2541, 0.7279], ["N", 0.9193, 0.9515, 0.725], ["Hf", 0.7572, 0.3045, 0.8132], ["O", 0.6752, 0.3448, 0.6654], ["Mg", 0.5962, 0.9861, 0.8141], ["O", 0.2985, 0.5553, 0.7157], ["Hf", 0.9394, 0.623, 0.7587], ["Hf", 0.1147, 0.9991, 0.8667], ["Hf", 0.351, 0.0124, 0.6941], ["N", 0.4345, 0.3374, 0.7777], ["N", 0.2968, 0.9881, 0.8985], ["O", 0.3266, 0.4941, 0.9083], ["O", 0.8069, 0.6671, 0.7257]]}, "definitions": "The barrier for holes is the channel's valence edge less the insulator's, and that for electrons is the insulator's conduction edge less the channel's. By our own rule, the glass's valence edge passes over one filled level for every 20 anions, which in oxides usually puts it 0.2 to 0.7 eV under the highest, and with nitrogen can put it further. Its conduction edge passes over up to as many empty levels that are spread over fewer than ten atoms.", "run_times": ["r²SCAN and HSE06 on the channel's crystal (8 atoms): 8 s on 16 vCPUs (Intel Xeon).", "melt, quench and vibrations of the glass with PET-MAD, 6 runs (103 atoms): 2,665 to 5,043 s each on 4 vCPUs (AMD EPYC).", "r²SCAN relaxation of the glass in the DFT code, 6 runs (103 atoms): 160 to 564 s each on 16 vCPUs (AMD EPYC, Intel Xeon).", "levels of the glass in the DFT code, once with HSE06 and twice with dielectric-dependent PBE0, 6 runs (103 atoms): 505 to 885 s each on 16 vCPUs (AMD EPYC, Intel Xeon).", "melt and quench of the insulator on the channel with PET-MAD, 10 runs (281 atoms): 1,084 to 1,860 s each on 16 vCPUs (AMD EPYC).", "r²SCAN relaxation of the stack in the DFT code, 10 runs (377 atoms): 238 to 1,096 s each on 16 vCPUs (Intel Xeon)."]}